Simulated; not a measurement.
{"formula": "La6SbSe2S3", "space_group": "C2/m", "property": "Bader charges", "method": {"name": "r²SCAN+rVV10, with Bader's analysis of the density", "program": "our DFT code", "known_error": "In our tests on over 100 crystals, our DFT code's and VASP's mean charges of an element differed by 0.01 e in the median, and by about 0.3 e at most, in perchlorates, where our DFT code's match a calculation with all the electrons."}, "notes": ["A Bader charge is not an oxidation state: in a salt it's usually smaller, and in an alloy it also counts how the atoms share the space.", "Our own script averages the atoms' charges, and gives any maximum of the density on a bond between two like atoms of a non-metal or metalloid to those atoms.", "Electrons between the atoms, as in an electride, count as an atom's unless the density has a maximum there.", "The values leave out spin–orbit coupling."], "values": {"mean_charges_e": {"La": 1.56, "Sb": -1.65, "Se": -1.46, "S": -1.6}, "mean_basin_volumes_Å3": {"La": 23.3, "Sb": 40.2, "Se": 33.6, "S": 28.6}}, "structure": {"cell": {"a": 18.7, "b": 4.275, "c": 8.576, "beta": 103.83}, "sites": [["La", "4i", 0.1622, 0, 0.5921], ["La", "4i", 0.1733, 0, 0.0741], ["La", "4i", 0.4972, 0, 0.2672], ["Sb", "2a", 0, 0, 0], ["Se", "4i", 0.3312, 0, 0.6645], ["S", "2c", 0, 0, 0.5], ["S", "4i", 0.3349, 0, 0.1699]], "relaxed_in": "r²SCAN+rVV10", "starting_structure": "a calculated one from the Alexandria database"}, "ground_state": {"method": "r²SCAN+rVV10", "program": "our DFT code", "energy_above_hull_meV_per_atom": 22, "magnetic_order": "none"}, "run_times": {"this_property": ["Our DFT code, r²SCAN+rVV10 single point with Bader charges (12 atoms, 288 k-points): 29 s on 16 vCPUs (AMD EPYC)."]}}